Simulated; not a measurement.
{"formula": "Ba3PuO6", "space_group": "P2_1/c", "property": "magnetic ordering temperature, exchange couplings and magnons", "method": {"name": "r²SCAN+U (U = 1 eV on Pu) fit to collinear orders' energies, with a classical Monte Carlo", "program": "The DFT code and UppASD 6.0.2", "known_error": "Our tests had too few crystals with such spins to give its error."}, "notes": ["These values belong to the calculated collinear order, which may well not be the real one, and another order would have others.", "The couplings are from the energies of collinear orders, with the relaxed crystal held. 17 runs were made, in cells of up to 40 atoms. The k-meshes have 12 to 24 points.", "The Curie–Weiss temperature is much rougher than an ordering temperature, and can have the wrong sign where couplings compete.", "With the same couplings, quantum spins S would have mean-field and Curie–Weiss temperatures (S + 1)/S times as large as these classical ones.", "With a U the couplings and magnons may still be too strong. Classical spins order too low, which can hide that in the temperature.", "The remaining notes are on the crystal's structure and ground state.", "With spin–orbit coupling a gap in r²SCAN+U is usually too narrow, so it needn't be nearer the real one than the gap without.", "r²SCAN+U can choose the wrong magnetic order, or give one to a crystal that really has none."], "caution": "Some of these results are doubtful; see the notes after them.", "values": {"neel_temperature_K": null}, "structure": {"cell": {"a": 6.288, "b": 6.475, "c": 10.923, "beta": 124.79}, "sites": [["Ba", "2a", 0, 0, 0], ["Ba", "4e", 0.256, 0.0418, 0.7464], ["Pu", "2d", 0.5, 0, 0.5], ["O", "4e", 0.1788, 0.053, 0.2822], ["O", "4e", 0.2736, 0.672, 0.0408], ["O", "4e", 0.395, 0.239, 0.0677]], "relaxed_in": "r²SCAN+U (U = 1 eV on Pu)", "starting_structure": "a guess, made by putting other elements into another crystal's structure, and relaxing or resizing it with learned potentials"}, "ground_state": {"method": "r²SCAN+U", "program": "dft", "energy_above_hull_meV_per_atom": 0, "magnetic_order": "antiferromagnetic"}, "notes_on_the_results": {"notes": ["Because of the f moments of Pu, none of the figures below is given as a value.", "They are fitted to E = −Σ J e·e over pairs of unit vectors, so a positive J favours parallel spins. There are 6 couplings, out to 9.0 Å, which take in those of longer bonds. The fit has no separate term for one bond within that reach, at 9.03 Å, so its coupling is either missing or taken in by others. The fit misses the energies by 0.00 meV per spin, where those energies span 1.5 meV per spin. The spins are Pu 2.0 μB, by the orders' net moments. Spin–orbit coupling is left out, and the functional describes the f moments of Pu badly, so what follows may be far from the truth. One of the orders lies 0.07 meV per spin below the calculated order.", "The chief couplings in meV, each with the first atom's number of such neighbours and how their spins lie: Pu–Pu +0.05 (2 at 6.29 Å, opposed), +0.03 (4 at 6.35 Å, parallel), +0.01 (4 at 6.38 Å, opposed), −0.01 (2 at 6.47 Å, parallel), −0.19 (2 at 8.97 Å, opposed), −0.51 (2 at 9.03 Å, opposed).", "All of one atom's couplings add up to: Pu +1.38 meV. In such a sum each counts as positive where it favours this order. In the model, parallel spins lie 1.3 meV per spin above this order, with the structure held.", "Cooled in UppASD, the model ends in a spiral or canted state, 0.07 meV per spin below this order. That gain is 9.0% of the cooled state's energy. In that state the Pu–Pu pairs at 6.29 Å that are opposed in this order have a mean cosine of +1.00, and the Pu–Pu pairs at 6.35 Å that are parallel in this order have a mean cosine of 0.00.", "In a classical Monte Carlo (UppASD) the cooled state orders at 3.7 K, against 5.9 K in mean field. That state isn't the collinear order that was calculated. The order's stiffness depends on distant couplings, which stand in for all longer ones, so the Monte Carlo's figure is rough. The Curie–Weiss temperature is −4.6 K for these classical spins.", "The remaining notes are on the crystal's structure and ground state.", "The ground state's moments on plutonium are the spins alone, without the orbital moments that spin–orbit coupling brings. The real moments on plutonium, and their order, may be quite different, or they may vanish.", "The ground state's band edges weren't searched for again with spin–orbit coupling, so its gap with that may be too wide."]}, "run_times": {"this_property": ["r²SCAN+U single point, 16 runs (spin-polarised): from 23 s to 64 s (both of those: 40 atoms, 12 k-points) on 16 vCPUs, summing to 11 min.", "r²SCAN+U single point (20 atoms, 24 k-points, spin-polarised): 68 s on 4 vCPUs (Intel Xeon).", "UppASD, classical Heisenberg Monte Carlo temperature scan with the model's ground state (4 spins and 32 couplings per cell, supercells of some thousands of spins): 21 s on 16 vCPUs (AMD EPYC).", "Together these used 3.0 vCPU-hours."]}}